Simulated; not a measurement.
{"formula": "CsAc(SeO4)2", "space_group": "P-3", "property": "refractive index and optical absorption", "method": {"name": "r²SCAN by independent particles, moved to HSE06's gap, without excitons, local fields, phonons or spin–orbit coupling", "program": "dft", "known_error": "In our tests on 54 crystals with direct gaps over 1.2 eV, it missed the refractive index measured below the gap by 3% on average, while Abbe numbers were about a quarter too high, and absorption near the edge was often only half the measured."}, "notes": ["The remaining notes are on the crystal's structure and ground state.", "The gap in r²SCAN is typically 20 to 30% too narrow, by our tests."], "caution": "Some of these results are doubtful; see the notes after them.", "values": {"refractive_index_at_long_wavelengths": 1.6, "electronic_permittivity": 2.56, "refractive_index_at_589_nm": 1.62, "refractive_index_at_589_nm_by_polarisation": {"across c": 1.61, "along c": 1.64}, "birefringence_at_long_wavelengths": 0.032, "birefringence_at_589_nm": 0.034, "abbe_number": 56, "onset_of_direct_absorption_at_1_per_μm_eV": 6.75, "onset_above_band_gap_eV": 0.77, "onset_of_direct_absorption_at_10_per_μm_eV": 7.15, "direct_absorption_at_589_nm_per_μm": 0, "efficiency_of_an_ideal_solar_cell_0.5_μm_thick_by_direct_absorption_percent": 0.0}, "structure": {"cell": {"a": 5.655, "c": 9.174}, "sites": [["Cs", "1a", 0, 0, 0], ["Ac", "1b", 0, 0, 0.5], ["Se", "2d", "1/3", "2/3", 0.2618], ["O", "2d", "1/3", "2/3", 0.0857], ["O", "6g", 0.0869, 0.3738, 0.3273]], "relaxed_in": "r²SCAN", "starting_structure": "a calculated one from the Alexandria database"}, "ground_state": {"method": "r²SCAN", "program": "dft", "energy_above_hull_meV_per_atom": 33, "magnetic_order": "none"}, "notes_on_the_results": {"notes": ["Every transition is moved up by 1.20 eV, which makes the least direct gap 5.99 eV, as in HSE06. That is also its band gap.", "The transition across r²SCAN's least direct gap, at Γ, is weak: its Kane energy 2|p|²/m is 0.06 eV, as a mean over polarisations (0.09 across c and 0.00 along c). That is summed over the 2 transitions within about 0.03 eV of the lowest. The first transition at that point whose mean Kane energy is 1 eV or more lies 1.11 eV higher.", "Direct absorption that is under 1 per μm, but can still matter in a thick piece, begins at the least direct gap of 5.99 eV.", "The polarisations' onsets lie close together: their spread, from where one reaches 1 per μm to where all do, is 0.02 eV.", "Up to 13 eV, the mean ε₂, smoothed by 0.1 eV, has peaks of 2.9 at 8.1 eV, 3.1 at 10.0 eV and 3.6 at 11.5 eV.", "Spin–orbit coupling, which is left out, narrows the least direct gap by 0.06 eV, and may move the onsets by as much.", "The onsets share the error of HSE06's gap. In our tests on crystals other than halides to which it gave 4 to 6 eV, HSE06 missed 14 measured band gaps by 0.4 eV on average, nearly always too narrow, and 28 edges of absorption by as much, either way.", "The remaining notes are on the crystal's structure and ground state.", "The crystal lies 33 meV per atom above another structure of this formula, one built by analogy with a form of NaPrSe₂O₈, in space group C2/m."]}, "run_times": {"this_property": ["HSE06 single point (12 atoms, 32 k-points): 26 s on 16 vCPUs (Intel Xeon).", "r²SCAN single point with independent-particle optics, 2 runs (12 atoms, 75 k-points): 18 s (1 k-point for the optics, 41 empty bands) and 4.4 min (61 empty bands, k·p interpolation between the k-points) on 4 vCPUs (AMD EPYC).", "Together these used 26 vCPU-minutes."]}}